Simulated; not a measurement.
{"material": "amorphous As₄₇S₄₁.₃Se₁₁.₇", "family": "chalcogenide glasses", "design": {"Ge": 0, "As": 47, "Sb": 0, "Si": 0, "Ga": 0, "chalcogens": {"S": 78, "Se": 22}}, "nominal_atomic_percent": {"As": 47, "S": 41.34, "Se": 11.66}, "method": "A learned potential (a NEP fitted to r²SCAN-D3) cooled 16 melts of about 400 atoms from 1400 K at 0.5 K/ps in LAMMPS. The melts were cooled under 0.1 GPa, which was then released. The densities and neighbours are the potential's, at 300 K, over the 16 that stayed amorphous. The mean coordination counts an atom's neighbours, which lie within 1.18 times the sum of the covalent radii. The neighbours are counted in the same way. The rest are means over small cells, which the potential quenched faster. r²SCAN-D3 in the DFT code relaxed the atoms without spin, in a cell whose volume the potential had set, and HSE06 was run on the result. A gap lies between a cell's highest filled and lowest empty levels at Γ. The gap without tail states leaves about four orbitals per hundred atoms out of each band. The formation energy is from the elements' crystals, with no correction. The quench is many orders of magnitude faster than any real melt's, and the glass has no hydrogen or pores, so a deposited film may be denser or lighter. This composition may crystallise or unmix when it is really melted. In tests r²SCAN-D3 lowered the potential's resting cells by 20 to 75 meV/atom, so the potential's structures are approximate.", "check_against_measurements": {"summary": "This method's density was compared with 44 bulk chalcogenide glasses. It was 5% low on average and 12% low at worst, and a change between any two was off by 4.4% (root mean square). Between like glasses of one series it did no better than keeping the volume of an atom constant. The error follows the composition, for a reason that is unchecked. Ge–As–Se glasses with at most 25% Ge and at least 60% Se were 6 to 10% too light and GeS₂ 12%, while selenides with 33 to 40% Ge were within 2%, glasses with Ga within about 3%, and tellurides 0 to 5% too light. The number density is the same quantity over the known mean mass, so it has the same errors. No deposited film was compared, and nor was any gap, formation energy or coordination number.", "properties": {"density": {"bar": "met", "least_change_taken_as_resolved": "13%"}, "number density": {"bar": "met", "least_change_taken_as_resolved": "13%"}}}, "density_g_per_cm3": {"mean": 3.41, "standard_error": 0.007}, "atoms_per_nm3": {"mean": 35.61, "standard_error": 0.071}, "mean_coordination": {"mean": 2.475, "standard_error": 0.002}, "formation_energy_ev_per_atom": {"mean": -0.045, "standard_error": 0.002}, "r2scan_gap_ev": {"mean": 1.249, "standard_error": 0.137}, "r2scan_gap_without_tail_states_ev": {"mean": 1.897, "standard_error": 0.023}, "hse06_gap_ev": {"mean": 1.722, "standard_error": 0.163}, "hse06_gap_without_tail_states_ev": {"mean": 2.435, "standard_error": 0.026}, "each_glass_density_g_per_cm3": [3.442, 3.357, 3.455, 3.412, 3.438, 3.374, 3.434, 3.428, 3.382, 3.391, 3.4, 3.391, 3.412, 3.393, 3.44, 3.415], "neighbours": {"As": {"As": {"number": 0.746, "distance_angstrom": 2.537}, "S": {"number": 1.756, "distance_angstrom": 2.286}, "Se": {"number": 0.499, "distance_angstrom": 2.427}}, "S": {"As": {"number": 1.997, "distance_angstrom": 2.286}, "S": {"number": 0.005, "distance_angstrom": 2.064}, "Se": {"number": 0.002, "distance_angstrom": 2.198}}, "Se": {"As": {"number": 2.013, "distance_angstrom": 2.427}, "S": {"number": 0.007, "distance_angstrom": 2.198}}}, "small_cells": {"asked": 6, "relaxed": 6, "with_hse06": 6, "whose_relaxation_ended_early": 0, "with_crystalline_order": 0}, "run_times": ["a learned potential's quench at 0.5 K/ps in LAMMPS, 4 melts to a run, 4 runs (399 to 401 atoms): 5,208 to 6,816 s each on 4 vCPUs (AMD EPYC).", "a learned potential's quench of 6 small cells in LAMMPS (80 atoms): 192 s on 4 vCPUs (AMD EPYC).", "r²SCAN-D3 relaxation, 6 runs (80 to 82 atoms): 123 to 288 s each on 16 vCPUs (AMD EPYC, Intel Xeon).", "r²SCAN-D3 single point, 6 runs (80 to 82 atoms): 14 to 22 s each on 16 vCPUs (Intel Xeon).", "HSE06 single point, 6 runs (80 to 82 atoms): 34 to 55 s each on 16 vCPUs (Intel Xeon)."]}